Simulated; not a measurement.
{"formula": "GaVO4", "space_group": "C2/m", "property": "point defect", "of": {"defect": "Si on V's site"}, "method": {"name": "r²SCAN supercell at one k-point, searched from several starting structures in PBEsol, relaxed in VASP, given its energies by single points in our DFT code, corrected for its size, and set against HSE06's band edges", "program": "VASP 6.6.1 for the supercells' structures, with our DFT code for their energies, our DFT code for the band edges and the permittivity, our DFT code for the search for higher spins, and pydefect 0.10.1 for the correction", "known_error": "Twenty-four acceptors' levels were 0.26 eV from measured ones on average, and mostly too deep; formation energies were 0.5 eV off for Schottky and Frenkel pairs, nearly all in halides, and a like calculation of neutral oxygen vacancies was 0.8 eV off. All those tests but the oxygen vacancies' had VASP's energies for the supercells, and not our DFT code's. For those energies the cells weren't relaxed again in our DFT code, which would usually change the energies only slightly. A capture's relaxation and emission peak are more sensitive to that."}, "notes": ["Charges from +1 to −1 were calculated, in a supercell of 96 atoms whose images lie 9.8 Å apart. There, at one mean-value k-point, away from Γ, VASP relaxed nine defect structures with PBEsol, and then, with r²SCAN, the best at each charge that the defect held. A relaxation stops, often at its first step in the second functional, once it is predicted to gain under 4 meV more in the first or 8 meV in the second, and that gain is counted. One that runs out of steps may have up to 50 meV left. The size correction (after Kumagai and Oba) uses a static permittivity of 16 to 75 by axis.", "O₂ is taken as no richer than at 1000 K and 1 bar, and all else is at 0 K.", "The remaining notes are on the crystal's structure and ground state.", "In our tests on thirteen oxides of pentavalent V, the gap in r²SCAN was from 13% narrower than the measured one to 30% wider, and more often wider."], "caution": "Some of these results are doubtful; see the notes after them.", "values": {"host_band_gap_eV": 3.71, "stable_charges": null, "transition_levels": [{"charges": "0/-1", "above_valence_band_eV": 1.32, "below_conduction_band_eV": 2.39}], "formation_energy_with_fermi_level_at_valence_band_top_eV": {"0": 2.86, "-1": 4.17}, "formation_energy_with_fermi_level_in_mid_gap_eV": 2.32, "growth_for_these_energies": {"favours_the_defect": "most", "chemical_potentials_from_elements_at_0_K_eV": {"Si": -6.86, "V": -5.93}, "in_equilibrium_with": ["the phases into which the crystal would decompose, in its place", "O₂ gas at 1000 K and 1 bar", "solid Ga₂O₃ from the Materials Project", "solid GaV₃O₉ from Alexandria", "solid SiO₂ from the Materials Project"]}, "unpaired_electrons": {"0": 1, "-1": 0}, "capture_of_a_carrier": {"charge_before": 0, "captures": "electron", "zero_phonon_line_eV": 2.39, "relaxation_energy_eV": null, "mean_phonon_energy_meV": null, "huang_rhys_factor": null, "classical_barrier_to_nonradiative_capture_eV": null, "emission_peak_if_radiative_eV": null, "emission_width_at_300_K_eV": null}}, "structure": {"cell": {"a": 12.028, "b": 3.615, "c": 6.548, "beta": 107.58}, "sites": [["Ga", "4i", 0.1991, 0, 0.3076], ["V", "4i", 0.0996, 0, 0.7348], ["O", "4i", 0.0488, 0, 0.3491], ["O", "4i", 0.1366, 0, 0.9978], ["O", "4i", 0.2557, 0, 0.6515], ["O", "4i", 0.3712, 0, 0.3046]], "relaxed_in": "r²SCAN", "starting_structure": "a calculated one from the Alexandria database"}, "ground_state": {"method": "r²SCAN", "program": "our DFT code", "energy_above_hull_meV_per_atom": 24, "magnetic_order": "none"}, "notes_on_the_results": {"notes": ["Aligned by the mean electrostatic potential, HSE06's valence-band top lies 0.69 eV below r²SCAN's, and its conduction-band bottom 0.50 eV above r²SCAN's, whose gap is 2.53 eV with the supercell's settings. Unless it is said below, a deep level stays put while those edges move, so its depth changes by that edge's shift.", "The formation energies and levels are from single points in our DFT code with r²SCAN, at the same k-point, on the structures that VASP relaxed: the perfect cell's and the defect's at charges of +1, 0 and −1. The elements' energies are our DFT code's too, as the chemical potentials are. The structures, the spins, the orbitals that decide which states count and the relaxation that follows a capture are VASP's. So are r²SCAN's own gap and band edges above, and the energy by which the perfect crystal traps a carrier, which therefore compares only roughly with the energies here.", "At a charge of −1, it has 5 O at 1.60 to 1.87 Å, where V had 4 O at 1.64 to 1.87 Å. At a charge of 0, with one unpaired electron and 53% of the atoms' spin on one O, it has 6 O at 1.69 to 1.90 Å, where V had 4 O at 1.64 to 1.87 Å, and lies 0.3 Å off the site. At a charge of +1, with two unpaired electrons and 70% of the atoms' spin on four O, it has 6 O at 1.73 to 1.89 Å, where V had 4 O at 1.64 to 1.87 Å, and lies 0.3 Å off the site.", "These energies put the crystal 9 meV per atom above its competing phases of other formulas, which is within the functional's error, so it is taken as level with them, which narrows the chemical potentials' range or fixes them.", "Where a closed shell's last filled and first empty orbitals lay close in energy and were at least partly localised, our DFT code relaxed it in r²SCAN both without spin and as a triplet. For the charge of +1, where they lay 0.04 eV apart, the triplet was then relaxed in VASP too, and there it lies 0.44 eV lower than the closed shell, and so takes its place. No state with opposed spins and no net moment was sought.", "At a charge of 0 the defect can capture an electron from the conduction-band bottom, which frees 2.39 eV. The energy that the atoms then give to phonons is too sensitive to the small forces that were left on the initial structure, so it isn't given, and nor is what follows from it. Any error in HSE06's gap passes into these energies. The electron is taken from its band's edge, though by this method it first traps itself in this crystal, by 0.50 eV, which would lower the zero-phonon line by as much.", "At a charge of −1 at least one starting structure didn't settle, or rearranged the whole cell, and is left out.", "This method gives each carrier all of its band edge's move from r²SCAN to HSE06, or none of it, though a carrier may really take a part. Carriers that several atoms near the defect share are given none, which may leave the calculated state too low at a charge of +1 and 0. So the energy at a charge of +1 turns on that, and isn't settled. That leaves the list of stable charges and the level (+1/0) unsettled.", "At a charge of +1, but for the move of the valence-band top to HSE06's, holes are bound hardly more deeply than in the perfect crystal, if at all, and may lie on the host. So that charge isn't counted. Whether a charge more positive than 0 is stable isn't known, since that turns on an energy that this method can't give.", "Each charge's spin was chosen at a k-point that splits degenerate levels, and in PBEsol unless another came close there or a triplet was run as above, so a higher one may be the true one. Only the nearest neighbours are listed, so longer bonds may be left out. In such a compound of V, HSE06's gap may be too wide as well as too narrow, and the levels' depths err with it. The edges' error also passes into the formation energies of charged states, and of those with a shallow or localised carrier.", "With two or more holes, this defect may have a lower structure than the search found, since two O atoms can then bond, and not every pair was tried. So the values that this is likeliest to change aren't given, and the others are for the structures that were found.", "The remaining notes are on the crystal's structure and ground state.", "The crystal lies 24 meV per atom above another structure of this formula, one built by analogy with a form of InVO₄, in space group Cmcm."]}, "run_times": {"this_property": ["Our DFT code, r²SCAN single point (12 atoms, 80 k-points): 9 s on 4 vCPUs (Intel Xeon).", "Our DFT code, HSE06 single point with band energies (12 atoms, 80 k-points, bands at 7 k-points): 1.8 min on 16 vCPUs (Intel Xeon).", "Our DFT code, r²SCAN single point with band energies (12 atoms, 196 k-points, bands at 4 k-points): 8 s on 4 vCPUs (Intel Xeon).", "Our DFT code, r²SCAN DFPT Γ-point phonons, permittivity and Born charges with their ground state (12 atoms, 108 k-points, further k-points of its own for the field's response): 27 s on 16 vCPUs (AMD EPYC).", "pydefect, finite-size charge corrections, 11 runs: 2 to 5 s each on 4 vCPUs, summing to 35 s.", "Our DFT code, r²SCAN relaxation of a supercell's atoms, to compare its spins, 2 runs (96 atoms, 1 k-point): 2.4 min (5 steps) and 16 min (spin-polarised, 6 steps) on 4 vCPUs (Intel Xeon).", "Our DFT code, r²SCAN single point, 4 runs (96 atoms, 1 k-point): from 48 s (charged cell) to 1.9 min on 4 vCPUs (Intel Xeon), summing to 6.3 min.", "Its runs, timed or not, include those on the perfect crystal, and any on an element, but not those behind its hull of competing phases."]}}